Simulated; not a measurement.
{"formula": "SrMgO2", "space_group": "Pnma", "property": "lattice thermal conductivity", "of": {"temperature_K": 300}, "method": {"name": "the phonons' Boltzmann equation with three-phonon, four-phonon and isotope scattering, and wave-like tunnelling between branches, on forces from r²SCAN", "program": "The DFT code, phono3py 4.13 and FourPhonon 1.3, with our own scripts for the force constants", "known_error": "In our test of r²SCAN near 300 K on 44 crystals that are bonded in three dimensions, it lay typically 13% above single crystals' measured values and 50% above polycrystals', and one in ten was off by a factor of 2."}, "notes": ["The crystal is taken as perfectly ordered, and any mixing of its elements on one kind of site, as in a solid solution, would usually lower the conductivity, and greatly if their masses differ widely.", "The conductivity is a mean over directions, for the perfect lattice as it is at 0 K, whether or not that survives to this temperature.", "The force constants were fitted to the forces in 86 randomly displaced supercells, with Born charges found by perturbation theory with r²SCAN.", "The strongest bonds set the cubic forces' share, which says little of a loosely held atom.", "The carriers' medians are weighted by the heat that each mode carries, and that of the free path needn't be the product of the other two. These medians follow whichever modes still carry the heat, so more scattering can raise them.", "The carriers' speed along a direction is only its part that way, and the figures that name no direction are of the mean.", "Branches are counted from the lowest at each wavevector.", "The phonons' mesh has 455 wavevectors, and a listed mode's share of the heat is that of all its equivalent wavevectors together. The modes nearest Γ also stand for the longer waves that the mesh misses, so their shares, and those of the lowest frequencies, depend on the mesh.", "Tunnelling between branches is in the conductivity, and is left out of the shares of the heat and of the medians.", "The grains' walls are taken to scatter every phonon. The values by axis within one grain have the bulk crystal's tunnelling.", "An element's sites are numbered in the order in which the structure lists them.", "Wavevectors q are in the reciprocal axes of the conventional cell.", "The remaining notes are on the crystal's structure and ground state.", "The gap in r²SCAN is typically 20 to 30% too narrow, by our tests."], "caution": "The crystal's structure or ground state is in some doubt; see the notes after the results.", "structure": {"cell": {"a": 5.828, "b": 3.35, "c": 11.313}, "sites": [["Sr", "4c", 0.1723, 0.25, 0.1309], ["Mg", "4c", 0.3152, 0.25, 0.8685], ["O", "4c", 0.0712, 0.25, 0.7435], ["O", "4c", 0.25, 0.25, 0.4585]], "relaxed_in": "r²SCAN", "starting_structure": "a calculated one from the Open Quantum Materials Database"}, "values": {"conductivity_W_per_m_K": 6.9, "conductivity_by_axis_W_per_m_K": {"a": 6.8, "b": 9.3, "c": 4.6}, "isotopically_pure_conductivity_W_per_m_K": 7.0, "conductivity_in_100_nm_grains_W_per_m_K": 5.3, "conductivity_by_axis_within_one_100_nm_grain_W_per_m_K": {"a": 4.9, "b": 7.4, "c": 3.5}, "frequency_below_which_heat_is_carried_in_100_nm_grains_cm-1": {"50%": 106, "90%": 366}, "percent_of_heat_by_the_lowest_three_branches_in_100_nm_grains": 40, "lattice_thermal_diffusivity_mm2_per_s": 2.8, "isochoric_heat_capacity_MJ_per_m3_K": 2.43, "heat_carriers": {"median_free_path_nm": 22, "median_speed_km_per_s": 3.3, "median_lifetime_ps": 6.3, "percent_of_heat_capacity_that_carries_half_the_heat": 1.8}, "heat_carriers_along_the_best_direction": {"median_speed_km_per_s": 2.5, "median_lifetime_ps": 3.8, "percent_of_heat_capacity_that_carries_half_the_heat": 2.3}, "heat_carriers_along_the_worst_direction": {"median_speed_km_per_s": 2.2, "median_lifetime_ps": 7.8, "percent_of_heat_capacity_that_carries_half_the_heat": 0.62}, "frequency_below_which_heat_is_carried_cm-1": {"50%": 83, "90%": 325}, "percent_of_heat_by_frequency_cm-1": {"0 to 50": 20, "50 to 100": 39, "100 to 150": 13, "150 to 200": 6, "200 to 250": 5, "250 to 300": 5, "300 to 350": 4, "350 to 400": 2, "400 to 450": 2, "over 450": 4}, "percent_of_heat_by_branch": {"1": 17, "2": 21, "3": 11, "4": 12, "5": 5, "6": 1, "7 to 48": 33}, "modes_that_carry_the_most_heat": [{"branch": 2, "at": "q = (1/7, 0, 1/5)", "equivalent_wavevectors": 4, "frequency_cm-1": 39, "speed_km_per_s": 4.8, "lifetime_ps": 32, "percent_of_heat": 3.2}, {"branch": 4, "at": "q = (0, 1/13, 0)", "equivalent_wavevectors": 2, "frequency_cm-1": 54, "speed_km_per_s": 6.5, "lifetime_ps": 22, "percent_of_heat": 2.3}, {"branch": 2, "at": "q = (1/7, 1/13, 0)", "equivalent_wavevectors": 4, "frequency_cm-1": 44, "speed_km_per_s": 3.7, "lifetime_ps": 39, "percent_of_heat": 2.3}, {"branch": 2, "at": "q = (1/7, 1/13, 1/5)", "equivalent_wavevectors": 8, "frequency_cm-1": 51, "speed_km_per_s": 3.8, "lifetime_ps": 22, "percent_of_heat": 2.2}, {"branch": 1, "at": "q = (1/7, 1/13, 1/5)", "equivalent_wavevectors": 8, "frequency_cm-1": 42, "speed_km_per_s": 3.6, "lifetime_ps": 21, "percent_of_heat": 2.0}, {"branch": 3, "at": "q = (1/7, 0, 1/5)", "equivalent_wavevectors": 4, "frequency_cm-1": 53, "speed_km_per_s": 5.8, "lifetime_ps": 13, "percent_of_heat": 1.9}, {"branch": 3, "at": "q = (1/7, 0, 0)", "equivalent_wavevectors": 2, "frequency_cm-1": 49, "speed_km_per_s": 5.7, "lifetime_ps": 20, "percent_of_heat": 1.8}, {"branch": 2, "at": "q = (1/7, 0, 2/5)", "equivalent_wavevectors": 4, "frequency_cm-1": 55, "speed_km_per_s": 4.9, "lifetime_ps": 19, "percent_of_heat": 1.4}], "heat_capacity_weighted_anharmonic_linewidth_percent_of_frequency": 1.8, "cubic_forces_at_classical_thermal_displacements_percent_of_harmonic": 16, "four_phonon_percent_of_heat_carrying_phonons_scattering": 5, "tunnelling_percent_of_conductivity": 6}, "ground_state": {"method": "r²SCAN", "program": "dft", "energy_above_hull_meV_per_atom": 104, "magnetic_order": "none"}, "notes_on_the_results": {"notes": ["The conductivity would be 5% higher without four-phonon scattering, and 1% lower in the relaxation-time approximation.", "Our own correction for the longest sound waves, which phono3py's mesh samples poorly, gives 11% of the conductivity.", "Tunnelling isn't calculated again for the mean values without four-phonon scattering, with one isotope of each element and in grains, but is held at 0.40 W/(m K).", "By the fitted force constants, the lowest optical mode at Γ is 41 cm⁻¹, moving the atoms mostly along a, with 65% of its kinetic energy on Sr, 22% on Mg and 13% on O (11% on O1); and the lowest mode of the waves that double the cell, at q = (0, 0, 1/2), is 25 cm⁻¹, moving the atoms mostly along a, with 61% of its kinetic energy on Sr, 20% on Mg and 19% on O (11% on O1). Under 40 cm⁻¹ the fit can be off by tens of cm⁻¹, and can hide a weak instability.", "A separate calculation of its harmonic spectrum, by frozen waves, found no imaginary mode at its own wavevectors.", "The remaining notes are on the crystal's structure and ground state.", "Started from a learned potential's guess instead, DFT relaxes the crystal into another form, with space group Pnma and 13.22 Å³ per atom, which is 17 meV per atom lower, and which the energy above the hull doesn't count."]}, "run_times": {"this_property": ["Drawing of randomly displaced supercells: 2 s on 4 vCPUs (Intel Xeon).", "r²SCAN single point, 48 runs: from 15 s (64 atoms, 2 k-points) to 49 s (64 atoms, 4 k-points) on 4 vCPUs (AMD EPYC), summing to 22 min.", "r²SCAN single point, 42 runs: from 8 s (80 atoms, 3 k-points) to 22 s (80 atoms, 2×2×2 k-mesh) on 16 vCPUs (AMD EPYC), summing to 9.7 min.", "r²SCAN DFPT permittivity and Born charges with their ground state (16 atoms, 48 k-points, further k-points of its own for the field's response): 22 s on 16 vCPUs (AMD EPYC).", "phono3py and FourPhonon, phonon Boltzmann transport with three-phonon scattering and randomly sampled four-phonon processes, after a fit of force constants to given forces (16 atoms, 455 three-phonon q-points): 5.1 min on 16 vCPUs (AMD EPYC).", "Together these used 5.5 vCPU-hours."]}}